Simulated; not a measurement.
{"material": "amorphous SiO₂/largely crystalline HfO₂ with an oxide layer of 75% Pa and 25% V", "family": "dipole layers between amorphous silica and largely crystalline hafnia", "design": {"dopant": "V", "codopant": "Pa", "share": 75}, "added_cations_1e14_per_cm2": {"Pa": 5.44, "V": 1.81}, "method": "Learned potentials made this structure. NEP89 quenched the two films, and PET-MAD relaxed them, and then, with every mass set to 25 u, melted the middle of the stack at 5000 K, held it at 3200 K for 4.5 ps, cooled it to 1400 K in 9 ps and then to 100 K, and relaxed it. r²SCAN at 500 eV (PAW, Γ point, dipole correction) then relaxed it for up to 12 steps, towards 0.12 eV/Å. Atoms tagged 0 stayed where the potentials put them, and those tagged 2 moved as one body. The undoped stacks' and crystalline oxides' values were calculated beforehand in the DFT code, with the same PAW files. A threshold shift is the vacuum step of a blank, which is the same stack with a layer of HfO₂, less this stack's.", "check_against_measurements": "This method missed its check: for six elements, differences between mean shifts were 0.32 V off, where 0.25 was allowed and predicting no change gives 0.44. That supports a large change's direction, and not its size. The other quantities are unchecked. No measured shift was compared for Pa. No measured shift was compared for V.", "limits": "There is no silicon channel, gate metal or fixed charge, and the layer was put at the interface by hand. The potentials have no explicit long-range electrostatics. PET-MAD's energies favour large dipoles more than r²SCAN's do, so it probably exaggerates differences between layers. The slab's free faces can set its gap. The melt's height is fixed by an assumed volume for each oxide, which the added thickness mostly repeats.", "note": "This is one small glass. Its step scatters from glass to glass by 0.6 to 1.2 V, depending on the layer, so only the mean of many is a prediction. A state's shares are as the DFT code divides it among the atoms, and another division would give other shares.", "zero_of_the_shifts": "The blank only adds HfO₂ to HfO₂, which should shift nothing, yet its vacuum step lies 0.26 ± 0.05 V from that of the stack with no layer, for an unknown cause. So the zero of these shifts is unsure by about that much, and those from the blank were mostly more negative than the measured ones.", "threshold_shift_of_all_cells_V": {"mean": -0.267, "standard_error": 0.06, "cells": 127, "mean_from_the_stack_with_no_layer": -0.001}, "r2SCAN": {"vacuum_step_hafnia_less_silica_eV": -1.429, "slab_gap_eV": 2.265, "highest_filled_state_shares": {"O": 0.93, "Si": 0.0, "Hf": 0.06, "Pa": 0.01, "V": 0.0}, "lowest_empty_state_shares": {"O": 0.2, "Si": 0.0, "Hf": 0.02, "Pa": 0.54, "V": 0.25}, "threshold_shift_V": -0.196, "largest_force_left_eV_per_angstrom": 0.083, "dopants": {"Pa": {"effective_coordination_number": 5.36, "oxygen_bond_angstrom": 2.181, "share_of_its_oxygens_on_Si": 0.36, "share_of_its_oxygens_on_Hf": 0.54}, "V": {"effective_coordination_number": 3.93, "oxygen_bond_angstrom": 1.712, "share_of_its_oxygens_on_Si": 0.12, "share_of_its_oxygens_on_Hf": 0.62}}, "Si_O_Si_bridges": 39, "oxygens_on_one_Si": 18, "O_O_bonds": 0}, "structure_from_the_learned_potentials": {"cell_angstrom": [10.5, 10.5, 30.0], "elements": "O Si O O O O O O O O O O O Si Si Si O O Si Si O O O O Si Si O Si Si O Si O Si O O O O Si O Si Si O O O Si O O O O O Si O O O O O O O Si O Si O Si O O Si Si Si Si O O O O Hf O O O Hf O O O Hf O O Hf O O Hf Hf O O Hf O O O O Hf O O O O Hf Hf O Hf O Hf Hf O Hf O O O Hf O O Hf O O Hf O O O Hf Hf O Hf O O O O Hf Hf O O Hf O O O O O Hf O O O O Pa V O O O O O Pa O Pa O O O O Pa O O O Pa O O Pa O V O O", "tags": "1001100011101111001100100000111001101100011111010110100111100001110011001211212221112211222111111221212222212112122211212211211122122112211122211111111111111111111111111111", "positions_angstrom": [[5.861, 8.973, 13.376], [8.002, 7.991, 6.129], [7.133, 3.147, 7.5], [7.833, 6.647, 9.588], [1.415, 4.779, 10.572], [8.863, 3.274, 5.592], [6.727, 7.056, 5.742], [1.797, 2.548, 8.579], [10.491, 6.938, 11.33], [7.308, 0.804, 17.032], [3.458, 6.142, 11.083], [3.029, 1.208, 6.665], [0.682, 9.484, 11.614], [5.465, 10.174, 12.37], [10.06, 2.847, 12.03], [5.992, 5.988, 14.446], [7.755, 9.486, 5.467], [6.931, 1.698, 5.243], [5.425, 3.55, 10.484], [0.308, 9.242, 16.145], [6.109, 5.636, 7.875], [7.339, 0.576, 7.604], [10.396, 2.281, 10.562], [2.779, 5.827, 8.481], [5.842, 5.8, 6.288], [6.678, 1.872, 8.37], [9.803, 2.257, 8.048], [6.895, 0.259, 6.045], [4.335, 8.95, 9.649], [1.358, 5.605, 13.167], [0.52, 5.498, 11.769], [10.271, 7.116, 8.26], [10.006, 3.238, 6.729], [2.485, 0.872, 11.157], [6.66, 2.38, 14.354], [5.298, 10.439, 6.047], [6.02, 5.052, 10.372], [7.614, 1.378, 13.433], [10.113, 4.796, 7.175], [2.876, 5.554, 6.881], [8.895, 7.682, 8.919], [6.572, 2.511, 9.868], [8.757, 2.166, 12.63], [5.076, 9.786, 10.841], [9.926, 8.458, 11.483], [0.905, 2.66, 12.956], [8.03, 8.326, 7.714], [3.85, 3.79, 9.922], [1.516, 6.285, 6.296], [4.2, 0.377, 13.238], [1.706, 10.081, 10.512], [4.183, 9.732, 8.213], [6.699, 0.7, 12.283], [0.881, 2.665, 6.08], [4.234, 6.1, 6.157], [9.258, 8.775, 10.031], [5.462, 5.559, 13.01], [2.757, 8.9, 10.099], [2.892, 5.141, 9.955], [3.01, 3.944, 6.688], [10.464, 6.344, 6.836], [6.355, 4.455, 5.473], [4.367, 0.51, 7.25], [9.796, 4.455, 12.004], [0.85, 0.227, 9.256], [6.267, 6.285, 9.356], [2.219, 2.569, 6.999], [7.271, 3.165, 5.887], [0.445, 1.805, 9.135], [5.23, 7.575, 9.468], [9.401, 7.14, 5.83], [5.075, 1.674, 8.153], [7.52, 7.022, 21.031], [9.206, 10.13, 24.329], [3.8, 7.395, 21.127], [3.893, 1.963, 21.104], [5.705, 8.666, 22.936], [0.246, 3.411, 19.626], [2.206, 0.889, 22.749], [2.206, 3.414, 22.937], [7.456, 0.923, 24.705], [3.496, 6.079, 13.034], [4.6, 6.852, 14.891], [8.855, 8.594, 12.644], [7.455, 7.548, 23.225], [3.954, 6.174, 24.696], [2.343, 5.302, 16.014], [2.427, 2.256, 17.459], [2.206, 10.131, 24.33], [3.957, 8.982, 24.756], [9.204, 0.884, 22.746], [5.714, 0.384, 20.588], [8.153, 0.291, 14.475], [9.184, 1.806, 19.035], [8.91, 4.415, 19.776], [9.007, 7.009, 18.64], [9.259, 1.752, 16.852], [3.956, 0.924, 24.7], [2.206, 8.664, 22.938], [6.229, 9.016, 16.016], [5.706, 6.14, 22.744], [4.216, 3.398, 19.792], [3.955, 2.299, 23.23], [9.205, 3.409, 22.94], [5.706, 4.883, 24.326], [7.452, 3.734, 24.755], [3.954, 7.55, 23.227], [9.255, 0.484, 20.706], [7.454, 8.982, 24.752], [2.133, 5.982, 20.649], [3.983, 9.927, 20.776], [0.457, 3.731, 24.755], [5.709, 1.916, 19.184], [5.706, 10.132, 24.329], [9.207, 8.661, 22.937], [0.453, 6.172, 24.705], [9.417, 6.237, 20.576], [6.023, 4.497, 19.683], [9.209, 6.133, 22.744], [2.247, 0.352, 20.658], [2.2, 6.138, 22.746], [3.956, 3.733, 24.755], [0.543, 7.313, 21.089], [7.875, 8.723, 14.348], [0.455, 7.544, 23.23], [3.334, 6.141, 18.942], [7.446, 3.077, 19.398], [0.557, 4.752, 21.082], [0.456, 8.98, 24.757], [7.455, 6.175, 24.697], [5.719, 9.671, 18.731], [2.205, 4.882, 24.328], [7.454, 2.296, 23.231], [0.464, 2.01, 21.037], [2.208, 2.4, 15.468], [0.456, 2.296, 23.229], [5.705, 3.416, 22.935], [3.02, 8.037, 13.3], [7.33, 6.794, 14.598], [2.426, 0.802, 18.722], [5.708, 0.89, 22.748], [9.206, 4.881, 24.329], [0.453, 0.921, 24.701], [5.72, 6.772, 18.165], [5.794, 4.839, 15.646], [4.192, 3.436, 17.523], [3.101, 2.309, 12.572], [5.978, 10.209, 17.17], [10.357, 0.151, 16.834], [0.432, 9.976, 20.548], [7.538, 10.01, 20.65], [4.678, 0.77, 16.487], [9.69, 2.863, 15.229], [0.854, 4.076, 15.147], [0.71, 5.708, 18.817], [5.496, 6.58, 20.261], [10.058, 5.589, 16.311], [7.524, 2.083, 21.13], [2.267, 3.469, 19.198], [3.838, 4.839, 21.058], [3.7, 9.133, 14.854], [0.461, 2.929, 17.496], [0.721, 8.079, 17.259], [9.516, 8.591, 15.447], [4.058, 6.207, 17.012], [3.55, 8.276, 16.736], [7.642, 3.238, 17.314], [5.868, 2.75, 16.214], [1.632, 9.562, 15.252], [10.331, 6.617, 17.65], [5.041, 2.866, 11.894], [3.311, 4.028, 13.617]]}, "structure_after_r2SCAN": {"cell_angstrom": [10.5, 10.5, 30.0], "elements": "O Si O O O O O O O O O O O Si Si Si O O Si Si O O O O Si Si O Si Si O Si O Si O O O O Si O Si Si O O O Si O O O O O Si O O O O O O O Si O Si O Si O O Si Si Si Si O O O O Hf O O O Hf O O O Hf O O Hf O O Hf Hf O O Hf O O O O Hf O O O O Hf Hf O Hf O Hf Hf O Hf O O O Hf O O Hf O O Hf O O O Hf Hf O Hf O O O O Hf Hf O O Hf O O O O O Hf O O O O Pa V O O O O O Pa O Pa O O O O Pa O O O Pa O O Pa O V O O", "tags": "1001100011101111001100100000111001101100011111010110100111100001110011001211212221112211222111111221212222212112122211212211211122122112211122211111111111111111111111111111", "positions_angstrom": [[6.179, 8.897, 13.33], [8.002, 7.991, 6.129], [7.133, 3.147, 7.5], [7.849, 6.658, 9.611], [1.558, 4.731, 10.6], [8.863, 3.274, 5.592], [6.727, 7.056, 5.742], [1.797, 2.548, 8.579], [10.715, 6.931, 11.251], [7.886, 0.773, 16.928], [3.627, 6.039, 11.059], [3.029, 1.208, 6.665], [0.752, 9.496, 11.632], [5.741, 10.082, 12.307], [10.241, 2.883, 12.059], [6.397, 5.851, 14.385], [7.755, 9.486, 5.467], [6.931, 1.698, 5.243], [5.444, 3.524, 10.423], [0.806, 9.248, 15.999], [6.109, 5.636, 7.875], [7.339, 0.576, 7.604], [10.455, 2.325, 10.573], [2.779, 5.827, 8.481], [5.842, 5.8, 6.288], [6.678, 1.872, 8.37], [9.803, 2.257, 8.048], [6.895, 0.259, 6.045], [4.411, 8.951, 9.642], [1.557, 5.655, 13.18], [0.712, 5.511, 11.779], [10.271, 7.116, 8.26], [10.006, 3.238, 6.729], [2.569, 0.878, 11.321], [6.9, 2.244, 14.351], [5.298, 10.439, 6.047], [6.101, 5.009, 10.372], [7.84, 1.285, 13.372], [10.113, 4.796, 7.175], [2.876, 5.554, 6.881], [8.895, 7.682, 8.919], [6.602, 2.464, 9.883], [8.96, 2.184, 12.684], [5.264, 9.746, 10.798], [10.069, 8.413, 11.407], [1.112, 2.684, 12.952], [8.03, 8.326, 7.714], [3.986, 3.805, 9.687], [1.516, 6.285, 6.296], [4.497, 0.228, 13.243], [1.803, 10.133, 10.58], [4.183, 9.732, 8.213], [6.912, 0.679, 12.192], [0.881, 2.665, 6.08], [4.234, 6.1, 6.157], [9.337, 8.774, 10.004], [5.749, 5.4, 13.003], [2.864, 8.954, 10.184], [2.994, 5.085, 9.905], [3.01, 3.944, 6.688], [10.464, 6.344, 6.836], [6.355, 4.455, 5.473], [4.367, 0.51, 7.25], [9.981, 4.491, 12.092], [0.938, 0.262, 9.325], [6.294, 6.26, 9.358], [2.219, 2.569, 6.999], [7.271, 3.165, 5.887], [0.459, 1.818, 9.141], [5.248, 7.548, 9.457], [9.401, 7.14, 5.83], [5.075, 1.674, 8.153], [8.117, 6.958, 21.004], [9.813, 10.077, 24.294], [4.39, 7.338, 21.068], [4.524, 1.93, 21.034], [6.313, 8.614, 22.9], [0.851, 3.353, 19.621], [2.813, 0.837, 22.714], [2.814, 3.362, 22.902], [8.064, 0.871, 24.669], [3.802, 5.971, 12.974], [5.093, 6.781, 14.918], [8.987, 8.44, 12.557], [8.062, 7.495, 23.19], [4.562, 6.121, 24.661], [2.822, 5.162, 16.096], [2.935, 2.234, 17.366], [2.814, 10.079, 24.295], [4.564, 8.929, 24.721], [9.811, 0.831, 22.71], [6.291, 0.394, 20.543], [8.414, 0.143, 14.313], [9.773, 1.776, 19.018], [9.528, 4.398, 19.729], [9.594, 7.006, 18.642], [9.838, 1.796, 16.864], [4.564, 0.871, 24.665], [2.814, 8.612, 22.903], [6.73, 8.877, 16.004], [6.314, 6.088, 22.708], [4.773, 3.398, 19.742], [4.563, 2.246, 23.194], [9.813, 3.357, 22.905], [6.313, 4.83, 24.29], [8.06, 3.681, 24.72], [4.562, 7.498, 23.192], [9.85, 0.433, 20.681], [8.062, 8.929, 24.717], [2.754, 5.939, 20.639], [4.574, 9.912, 20.707], [1.064, 3.678, 24.72], [6.316, 1.931, 19.074], [6.314, 10.08, 24.294], [9.815, 8.608, 22.902], [1.06, 6.119, 24.67], [10.033, 6.205, 20.559], [6.623, 4.465, 19.655], [9.817, 6.081, 22.709], [2.835, 0.327, 20.6], [2.808, 6.086, 22.711], [4.564, 3.68, 24.72], [1.154, 7.268, 21.068], [8.28, 8.604, 14.341], [1.063, 7.492, 23.195], [4.058, 5.805, 18.986], [8.058, 3.069, 19.407], [1.17, 4.709, 21.04], [1.064, 8.928, 24.721], [8.063, 6.122, 24.661], [6.331, 9.683, 18.685], [2.813, 4.83, 24.293], [8.062, 2.244, 23.195], [1.064, 1.953, 21.011], [2.673, 2.294, 15.341], [1.064, 2.243, 23.194], [6.313, 3.363, 22.899], [3.41, 7.899, 13.376], [7.761, 6.63, 14.48], [2.97, 0.792, 18.636], [6.316, 0.837, 22.713], [9.813, 4.829, 24.294], [1.061, 0.869, 24.665], [6.228, 6.748, 18.165], [6.244, 4.721, 15.615], [4.712, 3.376, 17.457], [3.267, 2.105, 12.89], [6.572, 10.139, 17.111], [10.847, 0.158, 16.667], [1.032, 9.939, 20.498], [8.114, 10.001, 20.621], [5.267, 0.665, 16.44], [10.151, 2.928, 15.246], [1.291, 4.164, 15.058], [1.366, 5.797, 18.801], [6.106, 6.471, 20.278], [10.594, 5.609, 16.328], [8.1, 2.053, 21.098], [2.829, 3.395, 19.167], [4.463, 4.751, 21.121], [4.236, 8.974, 14.863], [1.014, 2.939, 17.453], [1.174, 8.146, 17.186], [10.054, 8.582, 15.242], [4.61, 6.079, 17.014], [3.983, 8.084, 16.737], [8.213, 3.218, 17.319], [6.44, 2.666, 16.308], [2.194, 9.557, 15.2], [10.917, 6.645, 17.65], [4.921, 2.849, 11.815], [3.378, 4.043, 13.626]]}, "run_times": ["melt and quench of 2 cells with the learned potential PET-MAD, 64 runs (172 atoms): 1,989 to 6,439 s each on 4 vCPUs (AMD EPYC, Intel Xeon).", "r²SCAN relaxation, 128 runs (172 atoms): 423 to 2,079 s each on 16 vCPUs (AMD EPYC, Intel Xeon).", "HSE06 single point, 4 runs (172 atoms): 623 to 1,666 s each on 16 vCPUs (AMD EPYC, Intel Xeon)."]}